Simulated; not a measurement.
{"formula": "InAl4S7", "space_group": "Pmn2_1", "property": "lattice thermal conductivity", "of": {"temperature_K": 600}, "method": {"name": "the phonons' Boltzmann equation with three-phonon, four-phonon and isotope scattering but none by spins, and wave-like tunnelling between branches, on forces from r²SCAN", "program": "The DFT code, phono3py 4.13 and FourPhonon 1.3, with our own scripts for the force constants", "known_error": "In our test of r²SCAN near 300 K on 44 crystals that are bonded in three dimensions, it lay typically 13% above single crystals' measured values and 50% above polycrystals', and one in ten was off by a factor of 2. None of those was a metal or a magnet, or held hydrogen."}, "notes": ["The crystal is taken as perfectly ordered, and any mixing of its elements on one kind of site, as in a solid solution, would usually lower the conductivity, and greatly if their masses differ widely.", "The conductivity is a mean over directions, for the perfect lattice as it is at 0 K, whether or not that survives to this temperature.", "The force constants were fitted to the forces in 36 randomly displaced supercells, with Born charges found by perturbation theory with PBEsol, on the crystal as relaxed in that.", "The forces are those of the antiferromagnetic state that was calculated, at 0 K. Heat that the spins carry is left out, and so is their scattering of phonons. That scattering would lower the lattice's part, above all where the spins are disordered. In our test at 300 K, MnF₂, MnO and MnTe, and NiO and Fe₂O₃ with a U, came out at 0.7 to 1.4 times their measured conductivities, but Cr₂O₃ at 3.4 times.", "The strongest bonds set the cubic forces' share, which says little of a loosely held atom.", "The carriers' medians are weighted by the heat that each mode carries, and that of the free path needn't be the product of the other two. These medians follow whichever modes still carry the heat, so more scattering can raise them.", "Branches are counted from the lowest at each wavevector.", "The phonons' mesh has 243 wavevectors, and a listed mode's share of the heat is that of all its equivalent wavevectors together. The modes nearest Γ also stand for the longer waves that the mesh misses, so their shares, and those of the lowest frequencies, depend on the mesh. The four-phonon rates are sampled at random, so the lifetime and share of a mode that is scattered mostly that way can be far off.", "Tunnelling between branches is in the conductivity, and is left out of the shares of the heat and of the medians.", "An element's sites are numbered in the order in which the structure lists them.", "The heat capacity and the diffusivity too are the vibrations' alone.", "Wavevectors q are in the reciprocal axes of the conventional cell.", "The remaining notes are on the crystal's structure and ground state.", "r²SCAN can choose the wrong magnetic order, or give one to a crystal that really has none."], "caution": "The crystal's structure or ground state is in some doubt; see the notes after the results.", "values": {"conductivity_W_per_m_K": 1.6, "conductivity_by_axis_W_per_m_K": {"a": 1.2, "b": 1.6, "c": 2.0}, "isotopically_pure_conductivity_W_per_m_K": 1.6, "conductivity_in_100_nm_grains_W_per_m_K": 1.2, "conductivity_by_axis_within_one_100_nm_grain_W_per_m_K": {"a": 0.89, "b": 1.2, "c": 1.5}, "frequency_below_which_heat_is_carried_in_100_nm_grains_cm-1": {"50%": 44, "90%": 181}, "percent_of_heat_by_the_lowest_three_branches_in_100_nm_grains": 49, "lattice_thermal_diffusivity_mm2_per_s": 1.0, "isochoric_heat_capacity_MJ_per_m3_K": 1.63, "heat_carriers": {"median_free_path_nm": 39, "median_speed_km_per_s": 2.1, "median_lifetime_ps": 16, "percent_of_heat_capacity_that_carries_half_the_heat": 0.43}, "frequency_below_which_heat_is_carried_cm-1": {"50%": 32, "90%": 149}, "percent_of_heat_by_frequency_cm-1": {"0 to 25": 30, "25 to 50": 38, "50 to 75": 8, "75 to 100": 7, "100 to 125": 4, "125 to 150": 3, "150 to 175": 3, "175 to 200": 2, "200 to 225": 0, "over 225": 5}, "percent_of_heat_by_branch": {"1": 23, "2": 26, "3": 15, "4": 3, "5": 3, "6": 1, "7 to 72": 28}, "modes_that_carry_the_most_heat": [{"branch": 2, "at": "q = (0, 0, 1/9)", "equivalent_wavevectors": 2, "frequency_cm-1": 16, "speed_km_per_s": 2.5, "lifetime_ps": 93, "percent_of_heat": 4.2}, {"branch": 3, "at": "q = (0, 0, 1/9)", "equivalent_wavevectors": 2, "frequency_cm-1": 31, "speed_km_per_s": 4.7, "lifetime_ps": 25, "percent_of_heat": 4.0}, {"branch": 1, "at": "q = (0, 1/9, 1/9)", "equivalent_wavevectors": 4, "frequency_cm-1": 21, "speed_km_per_s": 2.4, "lifetime_ps": 44, "percent_of_heat": 3.2}, {"branch": 2, "at": "q = (1/3, 1/9, 1/9)", "equivalent_wavevectors": 8, "frequency_cm-1": 31, "speed_km_per_s": 2.5, "lifetime_ps": 20, "percent_of_heat": 3.2}, {"branch": 3, "at": "q = (0, 1/9, 0)", "equivalent_wavevectors": 2, "frequency_cm-1": 24, "speed_km_per_s": 3.7, "lifetime_ps": 35, "percent_of_heat": 3.2}, {"branch": 2, "at": "q = (0, 1/9, 0)", "equivalent_wavevectors": 2, "frequency_cm-1": 13, "speed_km_per_s": 2.2, "lifetime_ps": 86, "percent_of_heat": 2.9}, {"branch": 1, "at": "q = (0, 1/9, 0)", "equivalent_wavevectors": 2, "frequency_cm-1": 13, "speed_km_per_s": 2.2, "lifetime_ps": 87, "percent_of_heat": 2.8}, {"branch": 2, "at": "q = (1/3, 0, 0)", "equivalent_wavevectors": 2, "frequency_cm-1": 20, "speed_km_per_s": 2.6, "lifetime_ps": 41, "percent_of_heat": 2.8}], "heat_capacity_weighted_anharmonic_linewidth_percent_of_frequency": 3.1, "cubic_forces_at_classical_thermal_displacements_percent_of_harmonic": 25, "four_phonon_percent_of_heat_carrying_phonons_scattering": 19, "tunnelling_percent_of_conductivity": 15}, "structure": {"cell": {"a": 15.118, "b": 6.391, "c": 6.035}, "sites": [["In", "2a", 0, 0.0629, 0], ["Al", "4b", 0.1238, 0.3432, 0.4881], ["Al", "4b", 0.2446, 0.8214, 0.496], ["S", "2a", 0, 0.16, 0.5776], ["S", "4b", 0.1233, 0.6673, 0.6066], ["S", "4b", 0.126, 0.3202, 0.1105], ["S", "4b", 0.2448, 0.1621, 0.6153]], "relaxed_in": "r²SCAN", "starting_structure": "a calculated one from the Alexandria database"}, "ground_state": {"method": "r²SCAN", "program": "dft", "energy_above_hull_meV_per_atom": 69, "magnetic_order": "antiferromagnetic"}, "notes_on_the_results": {"notes": ["The conductivity would be 22% higher without four-phonon scattering, and unchanged in the relaxation-time approximation.", "Our own correction for the longest sound waves, which phono3py's mesh samples poorly, gives 15% of the conductivity.", "The grains' walls are taken to scatter every phonon. The conductivity in grains includes 0.25 W/(m K) of tunnelling, which was calculated again with the walls' scattering added to the modes' widths. The values by axis within one grain include tunnelling.", "Tunnelling isn't calculated again for the mean values without four-phonon scattering and with one isotope of each element, but is held at 0.25 W/(m K).", "By the fitted force constants, the lowest optical mode at Γ is 44 cm⁻¹, with 57% of its kinetic energy on S (22% on S3 and 20% on S4), 29% on Al (17% on Al2 and 12% on Al1) and 14% on In; and the lowest mode of the waves that double the cell, at q = (1/2, 0, 0), is 24 cm⁻¹, moving the atoms mostly along b, with 47% of its kinetic energy on S (15% on S3 and 14% on S4), 31% on In and 22% on Al (12% on Al2 and 11% on Al1). Under 40 cm⁻¹ the fit can be off by tens of cm⁻¹, and can hide a weak instability. A mode can be low because its atoms are heavy, so these shares needn't show which atom is held most loosely.", "A separate calculation of its harmonic spectrum, by frozen waves, found no imaginary mode at its own wavevectors.", "The remaining notes are on the crystal's structure and ground state.", "Where a spin is spread over several atoms, as here, the gap in r²SCAN was typically about half of HSE06's in our tests."]}, "run_times": {"this_property": ["Drawing of randomly displaced supercells: 3 s on 4 vCPUs (AMD EPYC).", "r²SCAN single point, 40 runs (spin-polarised): from 31 s (144 atoms, 2 k-points) to 7.9 min (240 atoms, 2×2×2 k-mesh) on 16 vCPUs, summing to 77 min.", "PBEsol single point (48 atoms, 8 k-points, spin-polarised): 32 s on 4 vCPUs (Intel Xeon).", "PBEsol single point (48 atoms, 40 k-points, spin-polarised): 26 s on 16 vCPUs (Intel Xeon).", "PBEsol relaxation (48 atoms, 16 k-points, spin-polarised, 6 steps): 32 s on 16 vCPUs (Intel Xeon).", "PBEsol single point with band energies, 2 runs (48 atoms, 40 k-points, spin-polarised): 1.7 min (bands at 30 k-points) and 1.9 min (bands at 58 k-points) on 16 vCPUs (Intel Xeon).", "PBEsol DFPT permittivity and Born charges with their ground state (48 atoms, 40 k-points, further k-points of its own for the field's response, spin-polarised): 18 min on 16 vCPUs (Intel Xeon).", "phono3py and FourPhonon, phonon Boltzmann transport with three-phonon scattering and randomly sampled four-phonon processes, after a fit of force constants to given forces (24 atoms, 243 three-phonon q-points): 6.8 min on 16 vCPUs (AMD EPYC).", "Together these used 28 vCPU-hours."]}}